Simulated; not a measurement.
{"formula": "Sc3CoCu2", "space_group": "Cmmm", "property": "altermagnetism and spin splitting", "method": {"name": "r²SCAN", "program": "dft", "known_error": "Its classing of a given order agreed with a second analysis for all 137 antiferromagnets in our tests, so it is as sure as the calculated order and structure."}, "notes": ["In the calculated order, spins are parallel out to 6.40 Å, and opposed in all of the Co–Co pairs at 7.18 Å and in 2/3 at 7.86 Å. The real crystal's pattern can be another.", "The remaining notes are on the crystal's structure and ground state.", "r²SCAN puts the magnetic metals Cr, Fe and Co too low in energy beside many of their compounds, so one that has been made can seem unstable, most of all where that element is among its competing phases.", "r²SCAN can give a metal moments that are too large, or that the real one lacks, and can choose the wrong order."], "values": {"is_altermagnet": false, "largest_spin_moment_within_a_sphere_μB": 1.33}, "structure": {"cell": {"a": 4.551, "b": 13.616, "c": 3.2}, "sites": [["Sc", "2a", 0, 0, 0], ["Sc", "4i", 0, 0.3382, 0], ["Co", "2c", 0.5, 0, 0.5], ["Cu", "4j", 0, 0.164, 0.5]], "relaxed_in": "r²SCAN", "starting_structure": "a calculated one from the Alexandria database"}, "ground_state": {"method": "r²SCAN", "program": "dft", "energy_above_hull_meV_per_atom": 11, "magnetic_order": "antiferromagnetic"}, "notes_on_the_results": {"notes": ["It isn't an altermagnet, since a translation takes one spin's atoms to the other's, which makes the two spins' bands the same at every k-point. None of the orders that were searched is one.", "The remaining notes are on the crystal's structure and ground state.", "The crystal lies 11 meV per atom above another structure of this formula, one from OQMD in space group P4/mmm."]}}